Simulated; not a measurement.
{"formula": "CuSe2Cl", "space_group": "P2_1/c", "property": "band gap under pressure", "method": {"name": "r²SCAN+rVV10, from cells of slightly less and more volume with the shape and atoms relaxed, at 0 K", "program": "dft", "known_error": "In our tests of r²SCAN on nine mostly stiff crystals without moments, the gap's dE/d ln V was on average 1.0 eV from the measured one and its dE/dP 7 meV per GPa, though a soft crystal's error per GPa can be many times that."}, "notes": ["Its molecules, chains or layers are only weakly bound to one another, so the modulus, and any slope per GPa, is rough.", "The remaining notes are on the crystal's structure and ground state.", "r²SCAN+rVV10 puts Cu's and Ag's filled d levels too high, so such a compound's gap is typically 0.6 to 1.1 eV too narrow, and can close."], "caution": "Some of these results are doubtful; see the notes after them.", "values": {"gap_slope_with_pressure_meV_per_GPa": -69.5, "gap_slope_with_log_volume_eV": 1.47, "least_direct_gap_slope_with_log_volume_eV": 0.46, "hydrostatic_bulk_modulus_GPa": 21.2}, "structure": {"cell": {"a": 7.678, "b": 4.799, "c": 11.316, "beta": 116.76}, "sites": [["Cu", "4e", 0.1773, 0.1661, 0.2478], ["Se", "4e", 0.2948, -0.0004, 0.6494], ["Se", "4e", 0.4231, 0.6716, 0.846], ["Cl", "4e", 0.0943, 0.0828, 0.8872]], "relaxed_in": "r²SCAN+rVV10", "starting_structure": "a calculated one from the Materials Project"}, "ground_state": {"method": "r²SCAN+rVV10", "program": "dft", "energy_above_hull_meV_per_atom": 0, "band_gap_eV": 0.71, "magnetic_order": "none"}, "notes_on_the_results": {"notes": ["With 2% less and more volume (steps of 0.02 in ln V), and the shape and atoms relaxed, the pressure changes by +0.46 and −0.39 GPa, which is a bulk modulus of 21.2 GPa. Each 1% of volume changes a by 0.09%, b by 0.35% and c by 0.47%, and the angles too.", "The r²SCAN+rVV10 gap changes by −28 meV when squeezed and by +31 meV when stretched, so dE/d ln V is 1.47 eV and dE/dP is −69.5 meV per GPa.", "The least direct gap changes by −8 meV when squeezed and by +10 meV when stretched, so its dE/d ln V is 0.46 eV and its dE/dP is −21.9 meV per GPa.", "A slope of under 1 eV in the volume is within the method's error, so even its sign is unsure."]}, "run_times": {"this_property": ["r²SCAN+rVV10 relaxation in a fixed cell, 9 runs (16 atoms, 96 k-points): from 17 s (3 steps) to 38 s (6 steps) on 16 vCPUs (AMD EPYC), summing to 3.6 min.", "r²SCAN+rVV10 single point with band energies, 3 runs (16 atoms, 72 k-points): from 12 s (bands at 56 k-points) to 13 s (bands at 36 k-points) on 16 vCPUs (AMD EPYC), summing to 38 s.", "Together these used 68 vCPU-minutes."]}}